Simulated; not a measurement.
{"formula": "K3CeP2S8", "space_group": "P2_1/c", "property": "surface energy and band edges", "of": {"face": "(1 0 0)", "termination": "S, with K at 0.67 Å, P at 1.93 Å, S at 2.07 Å, S at 2.30 Å, S at 3.20 Å and K at 3.79 Å beneath it as cut"}, "method": {"name": "r²SCAN+rVV10 on a slab", "program": "dft"}, "notes": ["The cut isn't flat, but goes round some atoms.", "The cut breaks 17.0 K–S (3.21 to 3.82 Å) and 5.0 Ce–S (2.92 to 3.23 Å) bonds per nm², for the two new faces together.", "The slab is bare and stoichiometric. A learned potential (PET-OMat) chose its cut and starting positions, from which r²SCAN+rVV10 relaxed it, with its middle held.", "The remaining notes are on the crystal's structure and ground state.", "r²SCAN leaves the 4f electron of trivalent Ce at the Fermi level, which can make an insulator a metal. A partly filled 4f shell has several states in r²SCAN, and a calculation can end in one that is up to 0.1 eV per atom above the lowest.", "r²SCAN+rVV10 can choose the wrong magnetic order, or give one to a crystal that really has none."], "caution": "Some of these results are doubtful; see the notes after them.", "structure": {"cell": {"a": 9.058, "b": 16.939, "c": 9.397, "beta": 91.15}, "sites": [["K", "4e", 0.1151, 0.2102, 0.3684], ["K", "4e", 0.2293, 0.026, 0.9827], ["K", "4e", 0.3834, 0.7034, 0.6277], ["Ce", "4e", 0.2763, 0.5137, 0.0323], ["P", "4e", 0.0242, 0.6002, 0.775], ["P", "4e", 0.4906, 0.1051, 0.2508], ["S", "4e", 0.04, 0.02, 0.3146], ["S", "4e", 0.0648, 0.6282, 0.5719], ["S", "4e", 0.165, 0.6589, 0.9105], ["S", "4e", 0.1886, 0.1301, 0.6787], ["S", "4e", 0.2901, 0.622, 0.2805], ["S", "4e", 0.3665, 0.1749, 0.1253], ["S", "4e", 0.454, 0.5154, 0.7448], ["S", "4e", 0.4573, 0.1284, 0.463]], "relaxed_in": "r²SCAN+rVV10", "starting_structure": "a measured one from the Crystallography Open Database", "slab": {"atoms": 112, "thickness_A": 18.1, "surface_cell": {"a": 9.4, "b": 16.94, "gamma": 90.0}}}, "values": {"surface_energy_J_per_m2": null, "ionisation_energy_eV": null, "electron_affinity_eV": null}, "ground_state": {"method": "r²SCAN+rVV10", "program": "dft", "energy_above_hull_meV_per_atom": 0, "magnetic_order": "ferromagnetic", "kind_of_order_is_decided_in_this_method": false}, "notes_on_the_results": {"notes": ["Those differ slightly, which adds to the error of any difference between the runs, and can by itself fail a check.", "More than 3.5 Å below the face, neighbouring atoms move 0.7 Å against each other as the slab relaxes, so it may no longer be a piece of this crystal. So its figures are unreliable, and none is given as a value.", "The remaining notes are on the crystal's structure and ground state.", "The magnetic order is undecided, since the lowest states are too close to rank with confidence.", "Beside the open 4f shell of trivalent Ce, the gap in r²SCAN+rVV10 usually opens at the 4f levels, and one of this size was typically a third of HSE06's in our tests."], "on_the_method": {"known_error": "None applies, since it gives no value."}}, "run_times": {"this_property": ["The learned potential PET-OMat, first guess at the structure, which DFT may not use (56 atoms): 14 s on 4 vCPUs (Intel Xeon).", "The learned potential PET-OMat, screening and relaxations of candidate slabs, 6 runs: from 9 s (at most 96 atoms) to 9.4 min (at most 200 atoms, 11 faces) on 16 vCPUs (Intel Xeon), summing to 21 min.", "r²SCAN+rVV10 relaxation in a fixed cell (56 atoms, 9 k-points, spin-polarised, cell with vacuum, 6 steps): 54 min on 16 vCPUs (Intel Xeon).", "r²SCAN+rVV10 relaxation in a fixed cell, 4 runs (spin-polarised, cell with vacuum): from 1.7 h (112 atoms, 9 k-points, 4 steps) to 7.5 h (168 atoms, 6 k-points, 10 steps) on 32 vCPUs (Intel Xeon), summing to 15 h.", "r²SCAN+rVV10 single point, 3 runs (spin-polarised, cell with vacuum): from 6.8 min (56 atoms, 4 k-points) to 48 min (112 atoms, 2 k-points) on 16 vCPUs, summing to 1.7 h.", "r²SCAN+rVV10 single point, 6 runs (spin-polarised): from 20 min (56 atoms, 24 k-points) to 2.2 h (112 atoms, 6 k-points, cell with vacuum) on 32 vCPUs (Intel Xeon), summing to 7.2 h.", "r²SCAN+rVV10 relaxation in a fixed cell, with its SCF unconverged (112 atoms, 9 k-points, spin-polarised, cell with vacuum): 64 min on 32 vCPUs (Intel Xeon).", "r²SCAN+rVV10 relaxation in a fixed cell, out of memory (112 atoms, 9 k-points, spin-polarised, cell with vacuum): 4 s on 32 vCPUs (Intel Xeon).", "r²SCAN+rVV10 single point, with its SCF unconverged, 3 runs (112 atoms, spin-polarised, cell with vacuum): from 37 min (6 k-points) to 64 min (12 k-points) on 32 vCPUs (Intel Xeon), summing to 2.3 h.", "r²SCAN+rVV10 single point with band energies, with its SCF unconverged (112 atoms, 12 k-points, bands at 14 k-points, spin-polarised, cell with vacuum): 67 min on 32 vCPUs (Intel Xeon).", "r²SCAN+rVV10 single point with band energies, with its SCF unconverged (56 atoms, 18 k-points, bands at 1 k-point, spin-polarised): 30 min on 16 vCPUs (Intel Xeon).", "r²SCAN+rVV10 single point with band energies, 3 runs (spin-polarised): from 12 min (56 atoms, 18 k-points, bands at 1 k-point) to 3.7 h (112 atoms, 12 k-points, bands at 14 k-points, cell with vacuum) on 32 vCPUs (Intel Xeon), summing to 5.5 h.", "r²SCAN+rVV10 single point with band energies (56 atoms, 6 k-points, bands at 1 k-point, spin-polarised): 13 min on 16 vCPUs (Intel Xeon).", "HSE06 single point with band energies, with its SCF unconverged (56 atoms, 4 k-points, bands at 3 k-points, spin-polarised): 7.9 min on 32 vCPUs (Intel Xeon).", "HSE06 single point with band energies (56 atoms, 4 k-points, bands at 3 k-points, spin-polarised): 47 min on 32 vCPUs (AMD EPYC).", "HSE06 single point, with its SCF unconverged, 2 runs (spin-polarised, cell with vacuum): 9.3 min (56 atoms, 4 k-points) and 47 min (112 atoms, 2 k-points) on 32 vCPUs (Intel Xeon).", "HSE06 single point, 2 runs (spin-polarised, cell with vacuum): 90 min (56 atoms, 4 k-points) and 13 h (112 atoms, 2 k-points) on 32 vCPUs.", "r²SCAN+rVV10 relaxation in a fixed cell, 2 runs (4 k-points, spin-polarised, cell with vacuum): 16 min (224 atoms, 5 steps) and 19 min (168 atoms, 8 steps) on 32 vCPUs (Intel Xeon).", "r²SCAN+rVV10 single point, 3 runs (spin-polarised): from 3.0 min (56 atoms, 42 k-points) to 18 min (168 atoms, 6 k-points, cell with vacuum) on 16 vCPUs (Intel Xeon), summing to 31 min.", "r²SCAN+rVV10 single point (224 atoms, 6 k-points, spin-polarised, cell with vacuum): 16 min on 32 vCPUs (Intel Xeon).", "r²SCAN+rVV10 single point with band energies (224 atoms, 6 k-points, bands at 10 k-points, spin-polarised, cell with vacuum): 25 min on 32 vCPUs (Intel Xeon).", "HSE06 single point, out of memory (168 atoms, 2 k-points, spin-polarised, cell with vacuum): 20 s on 16 vCPUs (Intel Xeon).", "Together these used 1670 vCPU-hours.", "These runs were for 4 cuts of its faces together."]}}